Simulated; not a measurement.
{"formula": "LaRu2Ga2C", "space_group": "P4/mmm", "property": "Bader charges", "method": {"name": "r²SCAN, with Bader's analysis of the density", "program": "our DFT code", "known_error": "In our tests on over 100 crystals, our DFT code's and VASP's mean charges of an element differed by 0.01 e in the median, and by about 0.3 e at most, in perchlorates, where our DFT code's match a calculation with all the electrons."}, "notes": ["A Bader charge is not an oxidation state: in a salt it's usually smaller, and in an alloy it also counts how the atoms share the space.", "Our own script averages the atoms' charges, and gives any maximum of the density on a bond between two like atoms of a non-metal or metalloid to those atoms.", "Electrons between the atoms, as in an electride, count as an atom's unless the density has a maximum there."], "structure": {"cell": {"a": 4.117, "c": 5.69}, "sites": [["La", "1a", 0, 0, 0], ["Ru", "2e", 0, 0.5, 0.5], ["Ga", "2h", 0.5, 0.5, 0.2267], ["C", "1b", 0, 0, 0.5]], "relaxed_in": "r²SCAN", "starting_structure": "a calculated one, made by putting other elements into a structure from the Materials Project or the Crystallography Open Database and relaxing it with the learned potential PET-OMat"}, "values": {"mean_charges_e": {"La": 1.48, "Ru": -0.14, "Ga": -0.1, "C": -1.01}, "mean_basin_volumes_Å3": {"La": 21.0, "Ru": 16.5, "Ga": 16.3, "C": 9.9}}, "ground_state": {"method": "r²SCAN", "program": "our DFT code", "energy_above_hull_meV_per_atom": 0, "magnetic_order": "none"}, "run_times": {"this_property": ["Our DFT code, r²SCAN single point with Bader charges (6 atoms, 864 k-points): 16 s on 4 vCPUs (AMD EPYC)."]}}